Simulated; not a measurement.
{"material": "amorphous Ge₀.₉Hf₀.₁O₂ on GaN", "family": "amorphous insulators on GaN and silicon carbide", "design": {"channel": "GaN", "host": "Ge", "guest": "Hf", "share": 0.1, "nitrogen": 0}, "what": "one cell of amorphous Ge₀.₉Hf₀.₁O₂", "formula": "Hf4Ge34O76", "method": "Quenched from the melt with the learned potential PET-MAD, which also gave the vibrations, and relaxed with its cell in r²SCAN (our DFT code). The gap with vibrations is from one snapshot, so its difference from the gap at rest is noisy. A gap is at Γ. It passes over one filled level for every 20 anions, and up to as many empty ones that are spread over fewer than ten atoms. The optical permittivity is from r²SCAN in VASP.", "check_against_measurements": {"summary": "Barriers for holes were compared with 18 photoemission values from three groups, mostly of simple oxides on GaN. A change of insulator within one group's values was 0.63 eV off, against 1.03 eV for predicting no change, but among the metal oxides alone it was hardly better than predicting no change. Barriers for electrons failed the same check (1.6 eV off, no better than no change), and oxynitrides, the interface's own dipole and the other properties are unchecked.", "properties": {"barrier for holes": {"bar": "missed, with an error in a change of 0.63 eV, where 0.5 was allowed and predicting no change gives 1.03", "least_change_taken_as_resolved": "0.65 eV"}}, "failed": {"barrier for electrons": "an error in a change of 1.63 eV, against a bar of 0.50 and 1.60 for predicting no change"}}, "known_limit": "Against 12 measured cases on GaN and SiC, ten of this method's conduction edges were within about 0.8 eV, as often high as low. MgO's was about 3 eV too low, and that of an oxide of Al and Ti 1.5 eV too high. So a change in the barrier for electrons between insulators was no better than predicting none.", "caveats": ["By our own rule, a cell is partly crystallised if its cations' strongest Bragg peak is over half a perfect crystal's. Glassy ones have 0.15 to 0.4 of it, and some lie between.", "The hybrid's gaps of these glasses can miss those of real films by about 2 eV either way. Silica's is 9.9 eV against a measured 8.9 (Afanas'ev and Stesmans, 2000), and MgO's barriers on GaN are 2.3 eV for holes and 0.1 for electrons, against a measured 1.2 and 2.8 (Supardan and colleagues, 2019)."], "quench_ps": 14.1, "partly_crystallised": false, "density_g_cm3": 3.633, "optical_permittivity_zz": 2.484, "gap_ev": {"r2scan": 3.395, "hse06": 4.535, "dielectric_dependent_pbe0": 6.863, "dielectric_dependent_pbe0_with_vibrations": 6.745}, "cations": {"Ge": {"anions_around": 4.0, "median_bond_angstrom": 1.748}, "Hf": {"anions_around": 6.0, "median_bond_angstrom": 2.052}}, "largest_force_left_ev_angstrom": 0.04, "structure_from_learned_potential": {"lattice_angstrom": [[12.632, 0.0, 0.0], [0.0, 12.632, 0.0], [0.0, 0.0, 12.632]], "sites_fractional": [["Hf", 0.406, 0.5037, 0.9949], ["Ge", 0.5605, 0.0507, 0.2154], ["Ge", 0.1401, 0.8552, 0.0349], ["Ge", 0.0584, 0.4588, 0.2064], ["Ge", 0.7816, 0.0267, 0.9837], ["O", 0.4758, 0.9508, 0.8012], ["O", 0.5074, 0.1231, 0.3223], ["O", 0.7055, 0.0979, 0.4698], ["Ge", 0.6779, 0.5847, 0.0087], ["O", 0.4544, 0.8402, 0.5881], ["O", 0.5845, 0.922, 0.2581], ["O", 0.094, 0.4409, 0.0676], ["Ge", 0.8451, 0.0527, 0.7501], ["O", 0.8867, 0.7079, 0.3782], ["O", 0.5945, 0.2498, 0.058], ["O", 0.2544, 0.875, 0.7583], ["O", 0.7454, 0.5536, 0.8883], ["O", 0.4918, 0.717, 0.1881], ["O", 0.6205, 0.255, 0.6551], ["Ge", 0.341, 0.257, 0.8718], ["O", 0.9576, 0.8826, 0.5044], ["Ge", 0.9705, 0.8089, 0.3866], ["Ge", 0.3124, 0.4108, 0.2449], ["Ge", 0.7181, 0.2158, 0.1133], ["O", 0.9312, 0.9197, 0.2882], ["O", 0.0996, 0.1213, 0.9958], ["O", 0.8119, 0.9506, 0.0945], ["O", 0.9923, 0.574, 0.219], ["O", 0.1032, 0.7836, 0.9221], ["Ge", 0.327, 0.6113, 0.7983], ["O", 0.5202, 0.7543, 0.3901], ["Ge", 0.1493, 0.7877, 0.7915], ["Ge", 0.8091, 0.1885, 0.4501], ["O", 0.2025, 0.6628, 0.7702], ["O", 0.1024, 0.7835, 0.3583], ["O", 0.3547, 0.2934, 0.3002], ["O", 0.1713, 0.0774, 0.7939], ["Hf", 0.4791, 0.1946, 0.65], ["O", 0.7994, 0.1603, 0.0148], ["Hf", 0.8367, 0.6325, 0.2384], ["O", 0.3148, 0.4916, 0.8628], ["Ge", 0.3884, 0.6322, 0.2196], ["O", 0.6636, 0.3416, 0.8638], ["Ge", 0.191, 0.347, 0.0479], ["Ge", 0.5621, 0.7855, 0.5144], ["O", 0.6514, 0.0012, 0.9531], ["O", 0.3396, 0.6004, 0.0952], ["O", 0.9198, 0.1097, 0.425], ["O", 0.3167, 0.3924, 0.0997], ["Ge", 0.1083, 0.1316, 0.1338], ["Ge", 0.8387, 0.3712, 0.268], ["O", 0.9132, 0.7479, 0.1469], ["O", 0.6284, 0.7142, 0.9949], ["O", 0.3628, 0.259, 0.7375], ["O", 0.4383, 0.2314, 0.5073], ["O", 0.2876, 0.896, 0.3132], ["Ge", 0.6928, 0.4626, 0.8024], ["O", 0.5665, 0.7478, 0.7855], ["O", 0.1483, 0.9778, 0.5892], ["O", 0.4022, 0.6242, 0.6837], ["O", 0.5597, 0.5075, 0.009], ["O", 0.5995, 0.6709, 0.5816], ["O", 0.4153, 0.6563, 0.9048], ["O", 0.804, 0.4934, 0.3116], ["O", 0.7812, 0.271, 0.3474], ["O", 0.9883, 0.1186, 0.2022], ["O", 0.7459, 0.986, 0.6794], ["O", 0.8347, 0.2562, 0.5662], ["Ge", 0.459, 0.9483, 0.6704], ["Ge", 0.9834, 0.0498, 0.3222], ["Ge", 0.2066, 0.0665, 0.9281], ["O", 0.0425, 0.8164, 0.7073], ["O", 0.5779, 0.5135, 0.7433], ["O", 0.5477, 0.0437, 0.6101], ["O", 0.1644, 0.256, 0.149], ["O", 0.4827, 0.0552, 0.1027], ["O", 0.2087, 0.0504, 0.1836], ["Ge", 0.9167, 0.8791, 0.1423], ["Ge", 0.7561, 0.277, 0.6781], ["Ge", 0.5209, 0.7541, 0.9189], ["Hf", 0.499, 0.0146, 0.9502], ["O", 0.29, 0.6785, 0.3052], ["O", 0.7078, 0.7306, 0.2585], ["O", 0.1903, 0.7802, 0.1375], ["O", 0.3536, 0.0436, 0.6498], ["O", 0.8095, 0.185, 0.7689], ["O", 0.1048, 0.0183, 0.3759], ["O", 0.4116, 0.5035, 0.2725], ["O", 0.2346, 0.9429, 0.9813], ["O", 0.4385, 0.3366, 0.9355], ["O", 0.7799, 0.41, 0.7082], ["Ge", 0.0233, 0.9225, 0.6177], ["Ge", 0.2303, 0.0204, 0.3178], ["Ge", 0.2301, 0.9981, 0.6969], ["Ge", 0.5401, 0.6399, 0.7017], ["O", 0.9771, 0.3535, 0.253], ["O", 0.5247, 0.1615, 0.854], ["O", 0.7643, 0.5713, 0.1087], ["O", 0.3351, 0.1252, 0.9302], ["O", 0.9594, 0.0299, 0.6766], ["O", 0.0339, 0.9297, 0.0847], ["O", 0.2993, 0.1043, 0.3995], ["Ge", 0.4043, 0.1924, 0.3789], ["Ge", 0.2113, 0.7855, 0.2751], ["O", 0.664, 0.8795, 0.5062], ["O", 0.7775, 0.3332, 0.1483], ["Ge", 0.5853, 0.7836, 0.2681], ["O", 0.1836, 0.4498, 0.2743], ["Ge", 0.5657, 0.2719, 0.9268], ["Ge", 0.6767, 0.0029, 0.5627], ["O", 0.6856, 0.1134, 0.2013], ["O", 0.2168, 0.3015, 0.9196], ["O", 0.47, 0.862, 0.9817], ["O", 0.8626, 0.996, 0.8746]]}, "structure_after_r2scan": {"lattice_angstrom": [[12.477, 0.084, 0.063], [0.084, 12.87, 0.038], [0.063, 0.038, 12.525]], "sites_fractional": [["Hf", 0.4097, 0.5013, 0.9961], ["Ge", 0.555, 0.0447, 0.2137], ["Ge", 0.1427, 0.8633, 0.0345], ["Ge", 0.0587, 0.4534, 0.2181], ["Ge", 0.7854, 0.0238, 0.9833], ["O", 0.46, 0.9503, 0.8053], ["O", 0.4899, 0.0968, 0.327], ["O", 0.6921, 0.1055, 0.4734], ["Ge", 0.6857, 0.5776, 0.0103], ["O", 0.4539, 0.8454, 0.5887], ["O", 0.588, 0.916, 0.2421], ["O", 0.0943, 0.4405, 0.0785], ["Ge", 0.8469, 0.0522, 0.748], ["O", 0.8846, 0.7081, 0.3822], ["O", 0.5977, 0.2399, 0.0487], ["O", 0.2518, 0.8815, 0.7561], ["O", 0.7566, 0.541, 0.8915], ["O", 0.4928, 0.7114, 0.186], ["O", 0.6195, 0.2577, 0.6519], ["Ge", 0.3367, 0.2621, 0.8705], ["O", 0.9519, 0.882, 0.5034], ["Ge", 0.9667, 0.809, 0.3856], ["Ge", 0.3181, 0.4085, 0.2507], ["Ge", 0.7181, 0.2096, 0.1145], ["O", 0.9249, 0.917, 0.2852], ["O", 0.0945, 0.1237, 0.994], ["O", 0.8037, 0.9346, 0.0875], ["O", 0.996, 0.569, 0.2353], ["O", 0.105, 0.7918, 0.9231], ["Ge", 0.3347, 0.6185, 0.8012], ["O", 0.5174, 0.7622, 0.3881], ["Ge", 0.15, 0.7925, 0.7904], ["Ge", 0.801, 0.1876, 0.4494], ["O", 0.2087, 0.6704, 0.7741], ["O", 0.1007, 0.7862, 0.3561], ["O", 0.3805, 0.2968, 0.2981], ["O", 0.1667, 0.0818, 0.7899], ["Hf", 0.4792, 0.1936, 0.6542], ["O", 0.8105, 0.15, 0.0265], ["Hf", 0.8394, 0.6287, 0.2432], ["O", 0.323, 0.4984, 0.862], ["Ge", 0.3866, 0.6313, 0.2197], ["O", 0.6614, 0.3413, 0.8564], ["Ge", 0.1921, 0.3478, 0.0545], ["Ge", 0.5625, 0.793, 0.5118], ["O", 0.6538, 0.0147, 0.9452], ["O", 0.3388, 0.5964, 0.0957], ["O", 0.9042, 0.0997, 0.4206], ["O", 0.3198, 0.3919, 0.1042], ["Ge", 0.1046, 0.1326, 0.1328], ["Ge", 0.8317, 0.3699, 0.2685], ["O", 0.9207, 0.7433, 0.1522], ["O", 0.6393, 0.7059, 0.9941], ["O", 0.3582, 0.2631, 0.7351], ["O", 0.4376, 0.2209, 0.5079], ["O", 0.2874, 0.9029, 0.321], ["Ge", 0.7, 0.4607, 0.7998], ["O", 0.5751, 0.7523, 0.7864], ["O", 0.1481, 0.9753, 0.5821], ["O", 0.411, 0.6326, 0.6852], ["O", 0.565, 0.5051, 0.0125], ["O", 0.6076, 0.6819, 0.5789], ["O", 0.4234, 0.6593, 0.9091], ["O", 0.7971, 0.4908, 0.3122], ["O", 0.7716, 0.2744, 0.3509], ["O", 0.982, 0.1196, 0.2013], ["O", 0.7523, 0.9828, 0.675], ["O", 0.837, 0.247, 0.5667], ["Ge", 0.4537, 0.9505, 0.6722], ["Ge", 0.9752, 0.0454, 0.3183], ["Ge", 0.2038, 0.0714, 0.9242], ["O", 0.0419, 0.8182, 0.705], ["O", 0.5901, 0.523, 0.7408], ["O", 0.5492, 0.0433, 0.6221], ["O", 0.1668, 0.2513, 0.1499], ["O", 0.4774, 0.055, 0.1005], ["O", 0.2017, 0.0461, 0.1822], ["Ge", 0.9137, 0.8721, 0.1407], ["Ge", 0.756, 0.2742, 0.6782], ["Ge", 0.5308, 0.753, 0.9221], ["Hf", 0.4992, 0.014, 0.9482], ["O", 0.2911, 0.6857, 0.306], ["O", 0.708, 0.7265, 0.2578], ["O", 0.1999, 0.7927, 0.1375], ["O", 0.3499, 0.0461, 0.6463], ["O", 0.8036, 0.1799, 0.7703], ["O", 0.0963, 0.0144, 0.3753], ["O", 0.4096, 0.5064, 0.2778], ["O", 0.236, 0.9505, 0.9786], ["O", 0.4392, 0.3355, 0.9334], ["O", 0.7864, 0.4041, 0.7052], ["Ge", 0.022, 0.9221, 0.6136], ["Ge", 0.2245, 0.024, 0.3191], ["Ge", 0.2247, 0.0017, 0.6926], ["Ge", 0.5501, 0.6478, 0.701], ["O", 0.9725, 0.3507, 0.2571], ["O", 0.5224, 0.1621, 0.8429], ["O", 0.775, 0.5673, 0.1097], ["O", 0.3308, 0.1325, 0.929], ["O", 0.9635, 0.0315, 0.6737], ["O", 0.0289, 0.9298, 0.0837], ["O", 0.2787, 0.1229, 0.3919], ["Ge", 0.4008, 0.1882, 0.3793], ["Ge", 0.2148, 0.7945, 0.277], ["O", 0.6622, 0.8873, 0.4999], ["O", 0.773, 0.3272, 0.1486], ["Ge", 0.5844, 0.7818, 0.2634], ["O", 0.1849, 0.4345, 0.2854], ["Ge", 0.5659, 0.2674, 0.9185], ["Ge", 0.6757, 0.005, 0.5631], ["O", 0.6775, 0.1137, 0.2064], ["O", 0.2145, 0.3122, 0.9218], ["O", 0.489, 0.8632, 0.9861], ["O", 0.8677, 0.9951, 0.8728]]}, "run_times": ["r²SCAN and HSE06 on the channel's crystal in our DFT code (4 atoms): 11 s on 16 vCPUs (Intel Xeon).", "melt, quench and vibrations of the glass with PET-MAD, 6 runs (114 atoms): 2,131 to 3,121 s each on 4 vCPUs (AMD EPYC).", "r²SCAN relaxation of the glass in our DFT code, 6 runs (114 atoms): 159 to 600 s each on 16 vCPUs (AMD EPYC, Intel Xeon).", "levels of the glass in our DFT code, once with HSE06 and twice with dielectric-dependent PBE0, 6 runs (114 atoms): 840 to 1,752 s each on 16 vCPUs (Intel Xeon).", "melt and quench of the insulator on the channel with PET-MAD, 10 runs (297 atoms): 1,336 to 2,138 s each on 16 vCPUs (AMD EPYC).", "r²SCAN relaxation of the stack in our DFT code, 10 runs (387 atoms): 383 to 816 s each on 16 vCPUs (AMD EPYC, Intel Xeon)."]}